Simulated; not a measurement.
{"formula": "Ba3Sr3Ag2Au", "space_group": "P-62m", "property": "electric field gradients and quadrupole couplings", "method": {"name": "r²SCAN", "program": "dft", "known_error": "These runs use the DFT code's usual PAW data, as the ground state did."}, "notes": ["The gradients are for atoms at rest. Vzz is the tensor's principal value of largest size. A coupling is the size of eQVzz/h, for the isotope's tabulated quadrupole moment Q (Stone, IAEA, INDC(NDS)-0833, 2021).", "Spin–orbit coupling is left out, which can move the gradients at and beside Au. In our tests it moved some heavy elements' by next to nothing, and Bi's in Bi₂Se₃ by over half.", "The gradients are those of the magnetic state, whose order, uneven filling of the orbitals or slight distortion can give a site a gradient or an asymmetry that the structure's symmetry forbids. Where it makes a site's atoms differ, the largest is given. An NQR line leaves out the hyperfine field of that order, which would split it."], "caution": "Some of these results are doubtful; see the notes after them.", "values": {"sites": {"Ba": {"Vzz_1e21_V_per_m2": 3.77, "asymmetry": 0.21, "isotope": "137Ba", "quadrupole_coupling_size_MHz": 21.5, "highest_NQR_line_MHz": 10.8}, "Sr": {"Vzz_1e21_V_per_m2": 1.96, "asymmetry": 0.67, "isotope": "87Sr", "quadrupole_coupling_size_MHz": 14.5, "highest_NQR_line_MHz": 2.32}, "Ag": {"Vzz_1e21_V_per_m2": 1.43, "asymmetry": 0.0}, "Au": {"Vzz_1e21_V_per_m2": 2.96, "asymmetry": 0.0, "Vzz_axis": "along c", "isotope": "197Au", "quadrupole_coupling_size_MHz": 39.1, "highest_NQR_line_MHz": 19.6}}}, "structure": {"cell": {"a": 9.013, "c": 5.017}, "sites": [["Ba", "3f", 0.4004, 0, 0], ["Sr", "3g", 0.7485, 0, 0.5], ["Ag", "2d", "1/3", "2/3", 0.5], ["Au", "1a", 0, 0, 0]], "relaxed_in": "r²SCAN", "starting_structure": "a calculated one from the Alexandria database"}, "ground_state": {"method": "r²SCAN", "program": "dft", "energy_above_hull_meV_per_atom": null, "magnetic_order": "ferromagnetic", "kind_of_order_is_decided_in_this_method": false}, "notes_on_the_results": {"notes": ["By Löwdin's projections in the DFT code, Au's d orbitals hold 9.68 electrons, and dxy + dx²−y² − (dxz + dyz)/2 − dz² is +0.01, with z along the axis of Vzz. These counts move charge from anions to cations, so they compare only between sites with like neighbours, and to about 0.03 electron. A positive imbalance makes Vzz more positive, but uneven p orbitals, which aren't counted, often outweigh it.", "The gradient at Au is less sure than the known error says. Those of linear gold(I) were 11 to 38% too small, and those of square-planar gold(III) up to 1.9 mm/s off, most of all where the measured one is near zero.", "At Ba, Sr and Ag, a coarser mesh of k-points may change the gradient by up to a quarter, or by 0.04 × 10²¹ V/m² where it is small.", "The remaining notes are on the crystal's structure and ground state.", "The magnetic order is undecided, since the lowest states are too close to rank with confidence. DFT often gives a metal weak moments that the real one lacks, so this one's may not be real.", "We don't give the energy above the hull, which is in doubt."]}, "run_times": {"this_property": ["r²SCAN single point with electric field gradients (9 atoms, 1,296 k-points, spin-polarised): 3.1 min on 16 vCPUs (Intel Xeon).", "r²SCAN single point with electric field gradients on a coarser k-mesh as a check (9 atoms, 637 k-points, spin-polarised): 2.1 min on 16 vCPUs (Intel Xeon).", "r²SCAN single point (9 atoms, 360 k-points, spin-polarised): 65 s on 16 vCPUs (AMD EPYC).", "Together these used 1.7 vCPU-hours."]}}